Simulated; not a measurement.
{"material": "amorphous SiO₂/largely crystalline HfO₂ with an oxide layer of 75% Sr and 25% Al", "family": "dipole layers between amorphous silica and largely crystalline hafnia", "design": {"dopant": "Al", "codopant": "Sr", "share": 75}, "added_cations_1e14_per_cm2": {"Al": 1.81, "Sr": 5.44}, "method": "Learned potentials made this structure. NEP89 quenched the two films, and PET-MAD relaxed them, and then, with every mass set to 25 u, melted the middle of the stack at 5000 K, held it at 3200 K for 4.5 ps, cooled it to 1400 K in 9 ps and then to 100 K, and relaxed it. r²SCAN at 500 eV (PAW, Γ point, dipole correction) then relaxed it for up to 12 steps, towards 0.12 eV/Å. Atoms tagged 0 stayed where the potentials put them, and those tagged 2 moved as one body. The undoped stacks' and crystalline oxides' values were calculated beforehand in the DFT code, with the same PAW files. A threshold shift is the vacuum step of a blank, which is the same stack with a layer of HfO₂, less this stack's.", "check_against_measurements": "This method missed its check: for six elements, differences between mean shifts were 0.32 V off, where 0.25 was allowed and predicting no change gives 0.44. That supports a large change's direction, and not its size. The other quantities are unchecked. Measured with Al alone, in other stacks: +40 mV for each 10¹⁴/cm² (Suarez-Segovia et al., IEEE Electron Device Letters), and +0.12 V for 0.56 nm of its oxide (Zheng et al., IEEE Transactions on Electron Devices, 2022). Measured with Sr alone, in other stacks: the most negative of five caps of unknown dose (Kirsch et al., Applied Physics Letters, 2008), whose shifts were 0.25 to 0.6 V in size (Sivasubramani et al., VLSI Symposium 2007).", "limits": "There is no silicon channel, gate metal or fixed charge, and the layer was put at the interface by hand. The potentials have no explicit long-range electrostatics. PET-MAD's energies favour large dipoles more than r²SCAN's do, so it probably exaggerates differences between layers. The slab's free faces can set its gap. The melt's height is fixed by an assumed volume for each oxide, which the added thickness mostly repeats.", "note": "This is one small glass. Its step scatters from glass to glass by 0.6 to 1.2 V, depending on the layer, so only the mean of many is a prediction. A state's shares are as the DFT code divides it among the atoms, and another division would give other shares.", "zero_of_the_shifts": "The blank only adds HfO₂ to HfO₂, which should shift nothing, yet its vacuum step lies 0.26 ± 0.05 V from that of the stack with no layer, for an unknown cause. So the zero of these shifts is unsure by about that much, and those from the blank were mostly more negative than the measured ones.", "threshold_shift_of_all_cells_V": {"mean": -0.864, "standard_error": 0.083, "cells": 128, "mean_from_the_stack_with_no_layer": -0.599}, "r2SCAN": {"vacuum_step_hafnia_less_silica_eV": -0.819, "slab_gap_eV": 4.025, "highest_filled_state_shares": {"O": 0.96, "Si": 0.0, "Hf": 0.04, "Al": 0.0, "Sr": 0.0}, "lowest_empty_state_shares": {"O": 0.4, "Si": 0.0, "Hf": 0.59, "Al": 0.0, "Sr": 0.0}, "threshold_shift_V": -1.086, "largest_force_left_eV_per_angstrom": 0.071, "dopants": {"Al": {"effective_coordination_number": 3.99, "oxygen_bond_angstrom": 1.761, "share_of_its_oxygens_on_Si": 0.38, "share_of_its_oxygens_on_Hf": 0.62}, "Sr": {"effective_coordination_number": 5.12, "oxygen_bond_angstrom": 2.527, "share_of_its_oxygens_on_Si": 0.5, "share_of_its_oxygens_on_Hf": 0.58}}, "Si_O_Si_bridges": 43, "oxygens_on_one_Si": 10, "O_O_bonds": 0}, "structure_from_the_learned_potentials": {"cell_angstrom": [10.5, 10.5, 29.0], "elements": "O O O O O Si O Si O O O O Si O Si O Si O Si O O O O Si O Si Si Si O Si O O O Si O Si Si O Si Si O O Si O O Si O Si O O O O O O O Si Si O O O O Si O O O O O O Si O O Si O Hf O O O O Hf Hf O O Hf O O Hf O O Hf O Hf O O O O O Hf O Hf O O O O O O O Hf O O O Hf Hf Hf O O Hf O Hf Hf O O O Hf Hf Hf O O O O O O Hf Hf Hf O O Hf O O O O O O Hf O O Al O O Sr O O Sr Al Sr Sr O Sr O O Sr", "tags": "00010111010101100110000000010110111000000010110111001100010111111011110112222121121122112121222212112222122121122112121222111122211211121111121211111111111111111", "positions_angstrom": [[1.98, 3.914, 7.974], [7.871, 2.614, 8.092], [5.545, 5.747, 6.596], [5.284, 8.33, 10.605], [4.013, 0.08, 6.016], [3.819, 3.551, 12.738], [3.736, 5.659, 10.22], [0.258, 5.224, 11.722], [9.98, 6.447, 5.214], [7.264, 3.611, 12.767], [4.756, 4.007, 8.364], [6.671, 1.638, 11.05], [0.583, 4.335, 8.704], [7.163, 9.756, 9.807], [4.06, 8.942, 11.5], [0.914, 9.46, 8.954], [7.845, 2.907, 6.477], [0.111, 3.819, 12.58], [2.01, 0.063, 9.599], [8.814, 4.104, 5.956], [8.344, 1.584, 5.642], [6.611, 7.559, 8.273], [1.002, 4.284, 5.561], [5.262, 9.753, 6.632], [1.362, 9.98, 6.44], [8.335, 0.04, 6.164], [10.143, 5.045, 6.055], [6.529, 2.813, 14.031], [5.351, 8.254, 6.009], [3.614, 9.579, 14.378], [8.279, 10.331, 12.257], [2.798, 0.661, 8.268], [9.743, 6.315, 12.264], [7.724, 0.362, 10.838], [0.358, 2.375, 14.758], [9.176, 7.733, 5.853], [5.084, 4.227, 6.794], [10.095, 8.07, 7.15], [2.203, 3.553, 6.386], [0.196, 9.522, 7.505], [6.27, 3.27, 6.226], [4.989, 9.603, 8.219], [0.898, 3.705, 14.049], [9.394, 0.018, 7.419], [8.976, 1.025, 10.055], [4.51, 4.229, 9.959], [2.123, 1.965, 6.081], [3.279, 6.048, 11.732], [2.057, 9.944, 14.076], [3.759, 3.243, 11.098], [6.756, 10.362, 6.503], [8.835, 9.25, 5.235], [3.286, 7.614, 12.053], [4.441, 9.683, 12.909], [10.26, 2.956, 8.877], [2.582, 0.539, 6.668], [6.294, 7.138, 6.726], [4.956, 2.758, 13.555], [7.734, 7.048, 6.045], [4.181, 5.172, 12.785], [8.433, 3.524, 10.489], [7.039, 3.23, 11.216], [6.004, 4.283, 10.582], [1.765, 5.732, 12.191], [3.112, 9.712, 10.49], [10.331, 5.324, 7.657], [1.354, 1.074, 10.599], [0.564, 5.034, 10.144], [8.871, 2.464, 9.339], [3.684, 8.052, 15.0], [3.7, 4.014, 5.978], [6.008, 8.788, 9.211], [9.004, 6.717, 15.573], [1.815, 7.364, 22.258], [5.312, 0.681, 23.786], [0.064, 0.994, 21.959], [5.312, 3.488, 23.723], [4.941, 4.581, 19.626], [8.816, 2.114, 22.253], [7.143, 4.755, 19.862], [1.513, 7.184, 16.342], [1.812, 0.681, 23.781], [3.522, 2.795, 19.44], [5.333, 2.038, 20.193], [5.316, 8.741, 23.732], [5.316, 7.365, 22.262], [2.266, 4.58, 19.652], [1.278, 9.747, 19.492], [3.566, 10.03, 23.357], [6.618, 1.08, 17.451], [0.066, 10.032, 23.355], [9.771, 8.148, 17.617], [3.564, 0.995, 21.965], [8.815, 5.928, 23.783], [5.31, 5.927, 23.785], [7.069, 8.773, 21.78], [0.089, 7.978, 19.433], [0.064, 6.247, 21.963], [7.086, 1.318, 19.396], [5.086, 7.513, 20.145], [1.813, 5.928, 23.779], [3.564, 6.248, 21.963], [1.811, 3.488, 23.718], [7.064, 6.249, 21.97], [0.761, 5.046, 14.926], [3.558, 3.518, 21.768], [0.062, 4.777, 23.348], [5.672, 9.955, 19.451], [0.064, 8.768, 21.777], [6.978, 6.356, 18.705], [0.207, 4.189, 19.508], [3.561, 4.778, 23.349], [5.313, 2.113, 22.256], [0.038, 1.236, 17.693], [6.708, 8.788, 17.348], [7.066, 10.031, 23.361], [10.247, 4.087, 17.537], [1.813, 2.113, 22.25], [6.992, 8.289, 19.407], [1.818, 8.739, 23.727], [8.813, 3.489, 23.722], [0.06, 3.519, 21.765], [3.348, 9.397, 19.697], [3.63, 6.057, 19.45], [10.371, 0.748, 19.491], [8.789, 7.641, 20.214], [7.063, 3.522, 21.77], [7.065, 0.999, 21.972], [8.816, 8.74, 23.735], [7.229, 3.284, 18.58], [3.582, 3.026, 17.542], [7.063, 4.778, 23.354], [10.494, 5.978, 16.757], [5.161, 10.273, 17.394], [8.94, 2.095, 20.15], [8.819, 0.682, 23.782], [8.36, 8.57, 16.177], [1.523, 2.149, 20.037], [3.842, 6.123, 17.486], [9.043, 10.192, 15.216], [6.894, 3.797, 15.23], [3.573, 8.771, 21.776], [2.154, 7.511, 20.099], [8.816, 7.367, 22.263], [8.494, 10.189, 19.356], [9.033, 4.902, 20.209], [3.2, 7.492, 16.615], [4.239, 0.041, 15.56], [7.087, 1.328, 14.257], [0.445, 0.898, 12.673], [7.256, 8.57, 14.388], [3.571, 0.638, 18.614], [7.735, 6.184, 13.586], [7.756, 10.214, 13.95], [2.086, 1.443, 16.412], [5.484, 4.38, 17.066], [2.446, 3.268, 13.552], [1.205, 7.488, 13.948], [3.672, 8.692, 17.851], [0.405, 6.135, 18.781], [8.81, 2.226, 16.341]]}, "structure_after_r2SCAN": {"cell_angstrom": [10.5, 10.5, 29.0], "elements": "O O O O O Si O Si O O O O Si O Si O Si O Si O O O O Si O Si Si Si O Si O O O Si O Si Si O Si Si O O Si O O Si O Si O O O O O O O Si Si O O O O Si O O O O O O Si O O Si O Hf O O O O Hf Hf O O Hf O O Hf O O Hf O Hf O O O O O Hf O Hf O O O O O O O Hf O O O Hf Hf Hf O O Hf O Hf Hf O O O Hf Hf Hf O O O O O O Hf Hf Hf O O Hf O O O O O O Hf O O Al O O Sr O O Sr Al Sr Sr O Sr O O Sr", "tags": "00010111010101100110000000010110111000000010110111001100010111111011110112222121121122112121222212112222122121122112121222111122211211121111121211111111111111111", "positions_angstrom": [[1.98, 3.914, 7.974], [7.871, 2.614, 8.092], [5.545, 5.747, 6.596], [5.352, 8.352, 10.6], [4.013, 0.08, 6.016], [3.657, 3.405, 12.616], [3.616, 5.59, 10.196], [0.164, 5.223, 11.66], [9.98, 6.447, 5.214], [7.172, 3.418, 12.697], [4.756, 4.007, 8.364], [6.607, 1.581, 10.866], [0.583, 4.335, 8.704], [7.229, 9.755, 9.632], [4.042, 8.875, 11.427], [0.914, 9.46, 8.954], [7.845, 2.907, 6.477], [-0.015, 3.773, 12.403], [2.025, 0.04, 9.588], [8.814, 4.104, 5.956], [8.344, 1.584, 5.642], [6.611, 7.559, 8.273], [1.002, 4.284, 5.561], [5.262, 9.753, 6.632], [1.362, 9.98, 6.44], [8.335, 0.04, 6.164], [10.143, 5.045, 6.055], [6.352, 2.606, 13.896], [5.351, 8.254, 6.009], [3.393, 9.482, 14.193], [8.183, 10.215, 12.113], [2.798, 0.661, 8.268], [9.618, 6.297, 12.168], [7.695, 0.336, 10.716], [0.131, 2.225, 14.522], [9.176, 7.733, 5.853], [5.084, 4.227, 6.794], [10.095, 8.07, 7.15], [2.203, 3.553, 6.386], [0.196, 9.522, 7.505], [6.27, 3.27, 6.226], [4.989, 9.603, 8.219], [0.723, 3.562, 13.877], [9.394, 0.018, 7.419], [9.001, 1.058, 10.078], [4.416, 4.186, 9.935], [2.123, 1.965, 6.081], [3.17, 5.975, 11.717], [1.847, 9.838, 13.836], [3.638, 3.142, 10.972], [6.756, 10.362, 6.503], [8.835, 9.25, 5.235], [3.308, 7.535, 11.966], [4.334, 9.654, 12.821], [10.26, 2.956, 8.877], [2.582, 0.539, 6.668], [6.294, 7.138, 6.726], [4.797, 2.577, 13.385], [7.734, 7.048, 6.045], [4.036, 5.022, 12.73], [8.343, 3.553, 10.438], [6.95, 3.164, 11.13], [5.893, 4.25, 10.61], [1.645, 5.747, 12.192], [3.115, 9.608, 10.378], [10.331, 5.324, 7.657], [1.399, 1.046, 10.603], [0.548, 5.087, 10.1], [8.865, 2.485, 9.34], [3.426, 7.949, 14.785], [3.7, 4.014, 5.978], [6.019, 8.788, 9.183], [8.787, 6.531, 15.333], [1.567, 7.182, 21.957], [5.064, 0.499, 23.485], [-0.184, 0.813, 21.658], [5.063, 3.306, 23.423], [4.695, 4.409, 19.341], [8.567, 1.932, 21.952], [6.9, 4.588, 19.582], [1.254, 7.068, 16.138], [1.564, 0.5, 23.48], [3.267, 2.612, 19.154], [5.088, 1.868, 19.897], [5.068, 8.559, 23.431], [5.068, 7.183, 21.962], [2.013, 4.394, 19.374], [1.033, 9.564, 19.223], [3.317, 9.848, 23.056], [6.388, 0.903, 17.196], [-0.182, 9.85, 23.054], [9.519, 8.0, 17.38], [3.316, 0.814, 21.665], [8.567, 5.747, 23.482], [5.062, 5.746, 23.485], [6.82, 8.591, 21.48], [-0.153, 7.789, 19.173], [-0.184, 6.066, 21.663], [6.844, 1.156, 19.13], [4.839, 7.327, 19.85], [1.565, 5.746, 23.478], [3.316, 6.066, 21.662], [1.563, 3.306, 23.418], [6.816, 6.067, 21.67], [0.586, 4.882, 14.774], [3.31, 3.336, 21.468], [-0.186, 4.595, 23.047], [5.417, 9.777, 19.191], [-0.184, 8.586, 21.477], [6.744, 6.182, 18.402], [-0.051, 3.994, 19.261], [3.312, 4.596, 23.049], [5.065, 1.932, 21.956], [-0.203, 1.016, 17.416], [6.459, 8.619, 17.079], [6.818, 9.849, 23.061], [10.003, 3.888, 17.287], [1.565, 1.931, 21.949], [6.745, 8.106, 19.126], [1.57, 8.557, 23.426], [8.565, 3.308, 23.421], [-0.189, 3.337, 21.464], [3.105, 9.227, 19.428], [3.37, 5.871, 19.181], [10.121, 0.552, 19.212], [8.538, 7.463, 19.924], [6.814, 3.34, 21.47], [6.816, 0.817, 21.671], [8.568, 8.558, 23.434], [6.994, 3.119, 18.307], [3.318, 2.873, 17.267], [6.814, 4.597, 23.054], [10.273, 5.78, 16.521], [4.926, 10.112, 17.16], [8.72, 1.942, 19.851], [8.571, 0.5, 23.482], [8.13, 8.37, 15.952], [1.262, 1.966, 19.745], [3.568, 5.952, 17.215], [8.876, 9.952, 14.981], [6.698, 3.569, 15.109], [3.325, 8.59, 21.475], [1.915, 7.329, 19.81], [8.568, 7.186, 21.962], [8.237, 10.03, 19.083], [8.781, 4.741, 19.948], [2.949, 7.341, 16.377], [3.972, -0.05, 15.372], [6.886, 1.111, 14.084], [0.216, 0.753, 12.521], [7.037, 8.382, 14.14], [3.316, 0.475, 18.362], [7.527, 6.048, 13.35], [7.568, 10.021, 13.758], [1.839, 1.258, 16.18], [5.223, 4.233, 16.82], [2.28, 3.131, 13.414], [0.854, 7.509, 13.819], [3.445, 8.531, 17.591], [0.157, 5.945, 18.531], [8.577, 2.08, 16.154]]}, "run_times": ["melt and quench of 2 cells with the learned potential PET-MAD, 64 runs (161 atoms): 2,512 to 5,317 s each on 4 vCPUs (AMD EPYC, Intel Xeon).", "r²SCAN relaxation, 128 runs (161 atoms): 124 to 1,238 s each on 16 vCPUs (AMD EPYC, Intel Xeon).", "HSE06 single point, 4 runs (161 atoms): 548 to 778 s each on 16 vCPUs (AMD EPYC, Intel Xeon)."]}